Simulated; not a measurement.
{"formula": "ZrZnGe", "space_group": "P4/nmm", "property": "electric field gradients and quadrupole couplings", "method": {"name": "r²SCAN", "program": "dft", "known_error": "In our tests on 74 crystals, 83 quadrupole couplings of various elements lay typically 10% from the measured ones, and within 25% four times in five, though small ones can be far off."}, "notes": ["The gradients are for atoms at rest. Vzz is the tensor's principal value of largest size. A coupling is the size of eQVzz/h, for the isotope's tabulated quadrupole moment Q (Stone, IAEA, INDC(NDS)-0833, 2021)."], "caution": "Some of these results are doubtful; see the notes after them.", "values": {"sites": {"Zr": {"Vzz_1e21_V_per_m2": 0.49, "asymmetry": 0.0, "isotope": "91Zr", "quadrupole_coupling_size_MHz": 2.1, "highest_NQR_line_MHz": 0.63}, "Zn": {"Vzz_1e21_V_per_m2": -2.1, "asymmetry": 0.0, "Vzz_axis": "along c", "isotope": "67Zn", "quadrupole_coupling_size_MHz": 6.19, "highest_NQR_line_MHz": 1.86}, "Ge": {"Vzz_1e21_V_per_m2": 7.84, "asymmetry": 0.0, "isotope": "73Ge", "quadrupole_coupling_size_MHz": 37.2, "highest_NQR_line_MHz": 6.19}}}, "structure": {"origin_choice": 2, "cell": {"a": 3.827, "c": 7.037}, "sites": [["Zr", "2c", 0.25, 0.25, 0.3497], ["Zn", "2a", 0.75, 0.25, 0], ["Ge", "2c", 0.25, 0.25, 0.7403]], "relaxed_in": "r²SCAN", "starting_structure": "a calculated one from the Alexandria database"}, "ground_state": {"method": "r²SCAN", "program": "dft", "energy_above_hull_meV_per_atom": 56, "magnetic_order": "none"}, "notes_on_the_results": {"notes": ["At Zr and Ge, a coarser mesh of k-points may change the gradient by up to a quarter, or by 0.04 × 10²¹ V/m² where it is small.", "The remaining notes are on the crystal's structure and ground state.", "The crystal lies 56 meV per atom above another structure of this formula, one built by analogy with a form of HfCuGe, in space group I4/mmm."]}, "run_times": {"this_property": ["r²SCAN single point with electric field gradients (6 atoms, 3,600 k-points): 10 s on 16 vCPUs (Intel Xeon).", "r²SCAN single point with electric field gradients (6 atoms, 1,728 k-points): 21 s on 4 vCPUs (Intel Xeon).", "Together these used 4.1 vCPU-minutes."]}}